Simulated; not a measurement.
{"formula": "CsTl2ZnBr5", "space_group": "I4/mcm", "property": "refractive index and optical absorption", "method": {"name": "r²SCAN with spin–orbit coupling, by independent particles, with the shift that would give HSE06's gap without the coupling, and without excitons, local fields or phonons", "program": "dft", "known_error": "In our tests it missed 15 measured gaps of compounds of Tl, Pb or Bi by 0.4 eV on average, mostly too low, and eight refractive indices were 4% too high."}, "notes": ["Each transition is smeared by 0.1 eV, which limits how well an onset is placed.", "In our tests on five halides of Tl or Pb, HSE06's gap with the coupling was 0.4 to 1.0 eV narrower than the measured one.", "The remaining notes are on the crystal's structure and ground state.", "Without spin–orbit coupling, the gap in r²SCAN+rVV10 of a halide of Tl or Pb is typically about 10% too narrow.", "With spin–orbit coupling a gap in r²SCAN+rVV10 is usually too narrow, so it needn't be nearer the real one than the gap without."], "values": {"refractive_index_at_long_wavelengths": 2.04, "electronic_permittivity": 4.18, "refractive_index_at_589_nm": 2.13, "refractive_index_at_589_nm_by_polarisation": {"across c": 2.15, "along c": 2.09}, "birefringence_at_long_wavelengths": 0.038, "birefringence_at_589_nm": 0.054, "abbe_number": 17, "onset_of_direct_absorption_at_1_per_μm_eV": 3.76, "onset_above_band_gap_eV": 0.08, "onset_of_direct_absorption_at_10_per_μm_eV": 4.04, "direct_absorption_at_589_nm_per_μm": 0, "efficiency_of_an_ideal_solar_cell_0.5_μm_thick_by_direct_absorption_percent": 0.4}, "structure": {"cell": {"a": 8.871, "c": 14.949}, "sites": [["Cs", "4a", 0, 0, 0.25], ["Tl", "8h", 0.1567, 0.6567, 0], ["Zn", "4b", 0, 0.5, 0.25], ["Br", "4c", 0, 0, 0], ["Br", "16l", 0.1496, 0.6496, 0.3507]], "relaxed_in": "r²SCAN+rVV10", "starting_structure": "a calculated one from the Alexandria database"}, "ground_state": {"method": "r²SCAN+rVV10", "program": "dft", "energy_above_hull_meV_per_atom": 0, "magnetic_order": "none"}, "notes_on_the_results": {"notes": ["Every transition is moved up by 0.47 eV, which without the coupling would make the least direct gap 4.01 eV, as in HSE06. The coupling narrows r²SCAN's least direct gap by 0.34 eV, to 3.21 eV, which the shift makes 3.68 eV. The band gap is taken as 3.68 eV too, since the change in r²SCAN's would leave the one in HSE06 at 3.69 eV, above that direct gap.", "Some polarisation reaches 1 per μm at 3.74 eV, and at 3.93 eV all of them do, a spread of 0.20 eV. By axis, it is first reached at 3.74 eV across c and 3.93 eV along c.", "Up to 11 eV, the mean ε₂, smoothed by 0.1 eV, has peaks of 5.1 at 5.2 eV and 3.9 at 8.8 eV.", "Without the coupling, by the same functional and shift, absorption would reach 1 per μm at 4.13 eV, which is 0.14 eV above its band gap of 3.99 eV; the spread between polarisations would be 0.17 eV; the index at 589 nm would be 2.09; the Abbe number would be 19.4; a film's efficiency would be 0.0%."]}, "run_times": {"this_property": ["r²SCAN single point, 2 runs (18 atoms): 15 s (16 k-points) and 26 s (75 k-points) on 4 vCPUs (Intel Xeon).", "r²SCAN single point with band energies, 2 runs (18 atoms, 16 k-points): 14 s (bands at 39 k-points) and 15 s (bands at 24 k-points) on 16 vCPUs (Intel Xeon).", "r²SCAN single point with band energies (18 atoms, 16 k-points, bands at 10 k-points): 24 s on 4 vCPUs (Intel Xeon).", "HSE06 single point with band energies (18 atoms, 16 k-points, bands at 4 k-points): 40 s on 16 vCPUs (Intel Xeon).", "r²SCAN+SOC single point with band energies (18 atoms, 16 k-points, with a search for the band edges over many further k-points): 42 s on 16 vCPUs (Intel Xeon).", "r²SCAN+SOC single point with independent-particle optics (18 atoms, 75 k-points, 2,025-point k-mesh for the optics, 368 bands): 31 min on 16 vCPUs (Intel Xeon).", "r²SCAN single point with independent-particle optics (18 atoms, 75 k-points, 2,025-point k-mesh for the optics, 184 bands): 1.7 min on 16 vCPUs (Intel Xeon).", "r²SCAN single point with independent-particle optics (18 atoms, 32 k-points, 184 bands, k·p interpolation between the k-points): 2.5 min on 4 vCPUs (Intel Xeon).", "Together these used 9.5 vCPU-hours."]}}